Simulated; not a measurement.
{"formula": "HfZr4C4", "space_group": "I4/m", "property": "Bader charges", "method": {"name": "r²SCAN, with Bader's analysis of the density", "program": "our DFT code", "known_error": "In our tests on over 100 crystals, our DFT code's and VASP's mean charges of an element differed by 0.01 e in the median, and by about 0.3 e at most, in perchlorates, where our DFT code's match a calculation with all the electrons."}, "notes": ["A Bader charge is not an oxidation state: in a salt it's usually smaller, and in an alloy it also counts how the atoms share the space.", "Our own script averages the atoms' charges, and gives any maximum of the density on a bond between two like atoms of a non-metal or metalloid to those atoms.", "Electrons between the atoms, as in an electride, count as an atom's unless the density has a maximum there.", "The values leave out spin–orbit coupling."], "structure": {"cell": {"a": 7.446, "c": 4.696}, "sites": [["Hf", "2a", 0, 0, 0], ["Zr", "8h", 0.1883, 0.3904, 0], ["C", "8h", 0.0964, 0.705, 0]], "relaxed_in": "r²SCAN", "starting_structure": "a calculated one from the Alexandria database"}, "values": {"mean_charges_e": {"Hf": 1.33, "Zr": 1.81, "C": -2.14}, "mean_basin_volumes_Å3": {"Hf": 17.9, "Zr": 13.1, "C": 15.0}}, "ground_state": {"method": "r²SCAN", "program": "our DFT code", "energy_above_hull_meV_per_atom": 36, "magnetic_order": "none"}, "run_times": {"this_property": ["Our DFT code, r²SCAN single point with Bader charges (9 atoms, 768 k-points): 21 s on 4 vCPUs (AMD EPYC)."]}}